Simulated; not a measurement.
{"formula": "Y2TiNi3Ge4", "space_group": "P-4m2", "property": "Bader charges", "method": {"name": "r²SCAN, with Bader's analysis of the density", "program": "our DFT code", "known_error": "In our tests on over 100 crystals, our DFT code's and VASP's mean charges of an element differed by 0.01 e in the median, and by about 0.3 e at most, in perchlorates, where our DFT code's match a calculation with all the electrons."}, "notes": ["Sites are numbered by element in the order of the structure's list, and are given only where an element's atoms differ by 0.05 e or more.", "A Bader charge is not an oxidation state: in a salt it's usually smaller, and in an alloy it also counts how the atoms share the space.", "Our own script averages the atoms' charges, and gives any maximum of the density on a bond between two like atoms of a non-metal or metalloid to those atoms.", "Electrons between the atoms, as in an electride, count as an atom's unless the density has a maximum there."], "values": {"mean_charges_e": {"Y": 1.73, "Ti": 1.29, "Ni": -0.62, "Ge": -0.73}, "charges_of_unlike_sites_e": {"Ni1": -0.56, "Ni2": -0.64, "Ge1": -0.23, "Ge2": -0.23, "Ge3": -1.23}, "mean_basin_volumes_Å3": {"Y": 15.2, "Ti": 11.3, "Ni": 15.4, "Ge": 19.6}}, "structure": {"cell": {"a": 4.016, "c": 10.304}, "sites": [["Y", "2g", 0, 0.5, 0.2645], ["Ti", "1a", 0, 0, 0], ["Ni", "1b", 0.5, 0.5, 0], ["Ni", "2g", 0, 0.5, 0.6208], ["Ge", "1c", 0.5, 0.5, 0.5], ["Ge", "1d", 0, 0, 0.5], ["Ge", "2g", 0, 0.5, 0.8503]], "relaxed_in": "r²SCAN", "starting_structure": "a calculated one from the Alexandria database"}, "ground_state": {"method": "r²SCAN", "program": "our DFT code", "energy_above_hull_meV_per_atom": 61, "magnetic_order": "none"}, "run_times": {"this_property": ["Our DFT code, r²SCAN single point with Bader charges (10 atoms, 576 k-points): 56 s on 4 vCPUs (AMD EPYC)."]}}